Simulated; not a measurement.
{"formula": "Mg2Ir3Zn3", "space_group": "Amm2", "property": "plasma frequency and Fermi velocity", "method": {"name": "r²SCAN", "program": "The DFT code and BoltzTraP2 26.3.1", "known_error": "In our tests on 28 metals, its plasma frequencies missed the measured ones by 13% in the median and were mostly too high, most of all in the magnets Fe and FeSn, at 1.7 and 2.6 times the measured."}, "notes": ["BoltzTraP2 interpolated the bands from 729 irreducible k-points. The sums over the Fermi surface are at 300 K, without spin–orbit coupling. The plasma frequency is Drude's, unscreened. All electrons are taken to have one mean free path λ, which isn't calculated. Correlations that make electrons heavier are left out."], "structure": {"cell": {"a": 2.867, "b": 11.842, "c": 7.002}, "sites": [["Mg", "4d", 0, 0.1241, 0], ["Ir", "2b", 0.5, 0, 0.2574], ["Ir", "4e", 0.5, 0.1833, 0.6826], ["Zn", "2a", 0, 0, 0.6211], ["Zn", "4d", 0, 0.1684, 0.3715]], "relaxed_in": "r²SCAN", "starting_structure": "a calculated one from the Alexandria database"}, "values": {"plasma_frequency_eV": 3.74, "rms_fermi_velocity_1e5_m_per_s": 4.2, "resistivity_times_mean_free_path_1e-16_ohm_m2": 17.9, "lowest_plasma_frequency_eV": 3.13, "highest_plasma_frequency_eV": 4.25, "resistivity_times_mean_free_path_along_best_axis_1e-16_ohm_m2": 14.0, "resistivity_times_mean_free_path_along_worst_axis_1e-16_ohm_m2": 26.9}, "ground_state": {"method": "r²SCAN", "program": "dft", "energy_above_hull_meV_per_atom": 52, "magnetic_order": "none"}, "notes_on_the_results": {"notes": ["The plasma frequency is 4.25 eV along b, 3.76 along a and 3.13 along c, with a root mean square of 3.74. On their own k-mesh, these sums have 0.45 states per eV and atom at the Fermi level.", "The resistivity times λ is 14.0 × 10⁻¹⁶ Ω m² along a, 16.9 along b and 26.9 along c, with a harmonic mean of 17.9."]}, "run_times": {"this_property": ["r²SCAN single point with band energies (8 atoms, 420 k-points, bands at 112 k-points): 41 s on 4 vCPUs (AMD EPYC).", "r²SCAN single point with band energies, 4 runs (8 atoms, 420 k-points): from 16 s (bands at 299 k-points) to 27 s (bands at 729 k-points) on 16 vCPUs (AMD EPYC), summing to 77 s.", "BoltzTraP2, band interpolation and Boltzmann transport, 3 runs (8 atoms, 8 bands): from 9 s (112 irreducible k-points) to 13 s (729 irreducible k-points) on 4 vCPUs (AMD EPYC), summing to 32 s.", "Together these used 25 vCPU-minutes."]}}